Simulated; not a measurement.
{"formula": "Hg2RhF8", "space_group": "P-1", "property": "relaxed structure and formation energy", "method": {"name": "r²SCAN", "program": "dft", "known_error": "On oxides and halides in our tests, it missed measured formation enthalpies by 0.07 eV per atom and volumes by 1% on average. Its competing phases and elements may have used any of our builds. Put on one zero, their energies agreed within 0.13 meV per atom in nine of ten, but about one magnetic run in fifty ended in another state."}, "notes": ["A learned potential took the relaxation's first steps, and DFT finished it. No distortion of lower symmetry was looked for, except any that an order of spins or orbitals brings, so the crystal may be unstable against one.", "The values with spin–orbit coupling rest on a further run, with no atom moved and the spins started along c. All the others leave it out.", "The hull is built from a list of measured and predicted phases of these elements, in the same method. Most of those were relaxed by a learned potential and then loosely by DFT, which in a few left the potential's cell as it was.", "In our tests the cohesive energies of 22 transition metals missed by 0.4 eV per atom on average, and a compound carries its elements' errors in proportion.", "A label such as F1 counts that element's sites, in the structure's order.", "The formation energy is relative to solid Hg, fcc Rh and F₂ molecules.", "Our list of phases has no other structure of this formula, so none was compared.", "The magnetic orders were compared without spin–orbit coupling, which is strong on Rh, and can change which is lowest.", "r²SCAN can choose the wrong magnetic order, or give one to a crystal that really has none."], "caution": "Some of these results are doubtful; see the notes after them.", "structure": {"cell": {"a": 4.597, "b": 5.914, "c": 6.136, "alpha": 76.16, "beta": 72.96, "gamma": 76.63}, "sites": [["Hg", "2i", 0.3612, 0.3503, 0.3337], ["Rh", "1a", 0, 0, 0], ["F", "2i", 0.1922, 0.608, 0.575], ["F", "2i", 0.2453, 0.6805, 0.0271], ["F", "2i", 0.2546, 0.1114, 0.1269], ["F", "2i", 0.2658, 0.0543, 0.696]], "relaxed_in": "r²SCAN", "before_relaxation": {"source": "a calculated one from the Alexandria database", "space_group": "C2/m", "cell": {"a": 9.659, "b": 7.627, "c": 4.716, "beta": 110.14}, "sites": [["Hg", "4i", 0.3413, 0, 0.639], ["Rh", "2a", 0, 0, 0], ["F", "4i", 0.1183, 0, 0.7471], ["F", "4i", 0.4109, 0, 0.1904], ["F", "8j", 0.1369, 0.1727, 0.2599]]}}, "values": {"formation_energy_eV_per_atom": -1.664, "energy_above_hull_meV_per_atom": 0, "cohesive_energy_eV_per_atom": 2.88, "band_gap_eV": 0.55, "gap_is_direct": false, "least_direct_gap_eV": 0.59, "density_g_per_cm3": 7.14, "volume_Å3_per_atom": 13.86, "magnetic_order": "ferromagnetic", "kind_of_order_is_decided_in_this_method": false, "net_moment_μB_per_formula_unit": 1.0, "formation_energy_with_spin_orbit_eV_per_atom": -1.654, "band_gap_with_spin_orbit_eV": 0.54, "dimensions_of_bonding": 3, "is_polar": false, "nearest_neighbours_Å": {"Rh–F": 1.88, "Hg–F": 2.23}, "neighbours": {"Hg": "8 F at 2.23 to 2.61 Å", "Rh": "6 F (2 at 1.88, 2 at 1.91 and 2 at 1.96 Å) [RhF₆ octahedron, angles 85 to 95°]", "F1": "3 Hg (1 at 2.23, 1 at 2.36 and 1 at 2.41 Å)", "F2": "1 Rh at 1.96 Å and 2 Hg at 2.43 and 2.45 Å", "F3": "1 Rh at 1.88 Å and 1 Hg at 2.32 Å (Rh–F–Hg 155°)", "F4": "1 Rh at 1.91 Å and 2 Hg at 2.47 and 2.61 Å"}, "shortest_distances_of_other_pairs_Å": {"Hg–Rh": 3.58, "Hg–Hg": 3.64}, "lowest_mixture_of_other_formulas": [{"formula": "HgRhF6", "space_group": "R-3", "share_of_atoms": 0.727, "formation_energy_eV_per_atom": -1.678, "structure_is_from": "the Materials Project"}, {"formula": "HgF2", "space_group": "Fm-3m", "share_of_atoms": 0.273, "formation_energy_eV_per_atom": -1.614, "structure_is_from": "the Materials Project"}], "energy_above_that_mixture_meV_per_atom": -4}, "notes_on_the_results": {"notes": ["The crystal's relaxation began in space group C2/m with 11 atoms in the primitive cell, and didn't keep that symmetry.", "Through its 8 F, Hg shares edges with 4 Hg and 1 Rh, and corners with 2 Hg and 3 Rh. Through its 6 F, Rh shares edges with 2 Hg, and corners with 6 Hg.", "The magnetic order is undecided, since the lowest states are too close to rank with confidence.", "The gap depends on the order: in r²SCAN and on the same k-points, another state, with opposed spins and no net moment, has a gap that is 0.07 eV wider.", "The band gap is indirect, from a point near k = (0.13, 0.45, 0) to the zone-boundary point k = (0.5, 0.5, 0). Both edges of the gap belong to the minority spin. The least direct gap within one spin lies at a point near k = (0.35, 0.32, −0.05). Here k is in the reciprocal axes of the conventional cell.", "Without a U, the gap in r²SCAN of a compound with moments on an open d shell can be several times too narrow."]}, "run_times": {"relaxation_and_ground_state": ["The learned potential PET-MAD, first guess at the structure, which DFT may not use (11 atoms): 14 s on 4 vCPUs (AMD EPYC).", "r²SCAN single point, 6 runs (11 atoms): from 13 s (147 k-points, light settings) to 29 s (144 k-points, spin-polarised, light settings) on 4 vCPUs (Intel Xeon), summing to 2.3 min.", "r²SCAN single point, 8 runs (spin-polarised): from 6 s (22 atoms, 72 k-points, light settings) to 25 s (11 atoms, 240 k-points) on 16 vCPUs, summing to 93 s.", "r²SCAN relaxation, 4 runs (spin-polarised): from 19 s (11 atoms, 256 k-points, 2 steps) to 65 s (22 atoms, 128 k-points, 12 steps) on 16 vCPUs, summing to 2.4 min.", "r²SCAN single point with band energies, 3 runs (11 atoms, spin-polarised): from 10 s (240 k-points, bands at 37 k-points) to 34 s (240 k-points, bands at 390 k-points) on 16 vCPUs, summing to 57 s.", "r²SCAN+SOC single point with band energies (11 atoms, 96 k-points, bands at 20 k-points): 13 s on 16 vCPUs (AMD EPYC).", "Together these used 92 vCPU-minutes."]}}